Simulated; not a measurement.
{"molecule": "InCl(PH3)", "what": "The cross section and rate for the ionisation of chloro(phosphine)indium by electrons, with its polarisability, in the gas", "formula": "H3ClInP", "ligands": {"PH3": "phosphine"}, "about": "Each species is calculated as one molecule in vacuum, in its lowest form found. Molecules are chosen to fill series, and some have never been made.", "series": ["The ions of MCl(PH3), in the gas", "The ions of In(PH3)X, in the gas", "The ions of InClL (L neutral), in the gas", "The ions of InClₙ(PH3), in the gas"], "method": {"structure": "The lowest form found of the neutral, a singlet, from starts that the learned potential OrbMol-v2 proposed. It was relaxed in ωB97X-D3(BJ), in PySCF.", "cross_section": "The binary-encounter-Bethe (BEB) model of Kim and Rudd (Phys. Rev. A 50, 3954), a formula with no fitted constant, on the binding and kinetic energies of Hartree–Fock orbitals from PySCF 2.15.1. Those are in def2-TZVP. The level with the largest share (96%) of the orbital that ωB97X-D3(BJ)'s ion lacks is moved to ωB97M-V's vertical ionisation energy, as is any that lies above that, and the others keep Hartree–Fock's energies, which are often too deep. The rates depend strongly on those levels, so they're rougher than the peak. It's the total over all the ions that a collision gives, but leaves out excitation followed by autoionisation. Orbitals of like energies are listed together. Atoms beyond Ne have that basis uncontracted, and SBKJC core potentials, after Huo and Kim (Chem. Phys. Lett. 319, 576). Ionisation from those cores is left out.", "on_G₀W₀'s_levels": "The same sum, on ωB97X-D3(BJ)'s orbitals in that basis, with their binding energies from PySCF's G₀W₀ (density-fitted, by analytic continuation), and with no level moved. Each estimates a band of the photoelectron spectrum, without spin–orbit coupling, though beyond about 20 eV a real band often breaks up into satellites. Levels that DFT puts deeper than 40 eV only keep DFT's energies, and are marked so. A level's make-up is Löwdin's, in the free atoms' orbitals.", "dipole_and_polarisability": "ωB97M-V without its VV10 term, in PySCF, with all electrons in x2c-TZVPPall and diffuse functions. The polarisability is the electronic part alone, from the dipole in small static fields."}, "checks_against_measurements": ["On 13 measured peak cross sections of main-group molecules (etchants, CO2 and halides of Si, Ga, Ge and Sn), BEB on Hartree–Fock's levels is off by a mean of 1.54 Å² (20.6%), and it misses the limits that were set beforehand (20% in values, 50% in their differences, and 85% of those with the right sign). Its mean signed error is -9.8%, and its largest is 3.71 Å². Its differences between related molecules are 38% off, and 10 of the 11 that are clearly not zero have the right sign. On those 13, BEB on G₀W₀'s levels is off by 22.7%, and misses the limits too. On 7 more (alcohols, oxides of nitrogen and C2H2), which are too few to judge, the two are off by 12.5% and 20.6%, or 16.1% and 19.5% with a rough value for SiMe4.", "The rates, and the cross sections away from the peak, aren't checked.", "On 240 measured photoelectron bands up to 20 eV, of 50 small closed-shell molecules with no metal (matched in order), G₀W₀ is off by a mean of 0.24 eV (1.6%) and at most 1.0 eV, which passes the limit of 3% that was set beforehand. On 58 measured first bands of closed shells, many with heavy atoms, G₀W₀ is off by a mean of 0.15 eV (1.3%) and at most 0.5 eV, which passes the limit of 3% that was set beforehand. Radicals' aren't checked.", "On 16 measured polarisabilities (of hydrides, halides, three metallocenes and OsO4), ωB97M-V is off by a mean of 0.31 Å³ (3.6%), which passes the limit of 6% that was set beforehand, as do its trends. It had no case like this one, so this counts as unchecked."], "vertical_ionisation_energy_eV": {"ωB97M-V": 8.9, "PBE0-D3(BJ)": 8.72, "r²SCAN-D4": 8.66, "B2GP-PLYP-D3(BJ)": 8.91, "CCSD(T)": 9.0}, "Hartree–Fock_orbitals_[binding_eV,kinetic_eV,electrons]": [[8.6, 18.8, 2, "moved to the ionisation energy"], [10.8, 19.7, 2], [11.3, 22.1, 2], [11.6, 19.9, 2], [13.6, 19.2, 2], [14.9, 16.5, 4], [23.8, 10.3, 2], [26.9, 65.5, 2], [27.8, 122.9, 8], [28.5, 71.0, 2], [97.3, 89.5, 6], [144.7, 59.8, 2]], "BEB_cross_section_Å²": {"10 eV": 0.261, "12 eV": 1.03, "15 eV": 2.87, "20 eV": 5.99, "30 eV": 9.57, "50 eV": 12.2, "70 eV": 12.4, "100 eV": 11.8, "200 eV": 9.1, "500 eV": 5.31, "1000 eV": 3.23}, "its_peak": {"eV": 64, "Å²": 12.5}, "BEB_rate_coefficient_for_Maxwellian_electrons_m³_per_s": {"kT = 2 eV": {"value": 5.4e-16, "with_the_methods'_highest_and_lowest_ionisation_energies": [5.2e-16, 6e-16]}, "kT = 3 eV": {"value": 3.9e-15, "with_the_methods'_highest_and_lowest_ionisation_energies": [3.8e-15, 4.1e-15]}, "kT = 5 eV": {"value": 2.2e-14, "with_the_methods'_highest_and_lowest_ionisation_energies": [2.2e-14, 2.3e-14]}, "kT = 10 eV": {"value": 1e-13, "with_the_methods'_highest_and_lowest_ionisation_energies": [1e-13, 1e-13]}}, "on_G₀W₀'s_levels": {"G₀W₀_levels_[binding_eV,kinetic_eV,electrons,make-up]": [[9.0, 21.1, 2, "48% In 5s, 28% Cl 3p"], [10.2, 21.5, 2, "68% Cl 3p, 21% P 3p"], [10.5, 22.4, 2, "95% Cl 3p"], [11.0, 18.9, 2, "46% Cl 3p, 36% P 3p"], [13.0, 18.9, 2, "41% In 5s, 39% Cl 3p"], [14.2, 16.5, 4, "48% H 1s, 45% P 3p"], [21.2, 10.9, 2, "56% P 3s, 37% H 1s"], [23.1, 81.9, 2, "60% In 4d, 35% Cl 3s"], [24.2, 52.9, 2, "54% Cl 3s, 39% In 4d"], [24.5, 121.4, 8, "100% In 4d"], [85.0, 89.8, 6, "100% In 4p", "DFT's"], [128.2, 60.5, 2, "100% In 4s", "DFT's"]], "BEB_cross_section_Å²": {"10 eV": 0.225, "12 eV": 1.3, "15 eV": 3.42, "20 eV": 6.71, "30 eV": 10.7, "50 eV": 13.4, "70 eV": 13.7, "100 eV": 12.9, "200 eV": 9.93, "500 eV": 5.79, "1000 eV": 3.51}, "its_peak": {"eV": 63, "Å²": 13.7}, "BEB_rate_coefficient_for_Maxwellian_electrons_m³_per_s": {"kT = 2 eV": 6.3e-16, "kT = 3 eV": 4.5e-15, "kT = 5 eV": 2.5e-14, "kT = 10 eV": 1.1e-13}, "agreement": "Its first level, at 8.97 eV, is 1% above ωB97M-V's vertical ionisation energy. Its peak is 10% above that on Hartree–Fock's levels, and its rate at kT = 3 eV is 15% above theirs."}, "in_ωB97M-V": {"dipole_moment_D": 3.29, "mean_polarisability_Å³": 13.6}, "atoms_in_ωB97X-D3(BJ)_Å": "In 0.000 0.000 0.000; Cl -1.264 0.254 -2.073; P 0.219 -2.734 -1.727; H -1.104 -3.058 -2.084; H 0.732 -4.051 -1.785; H 0.634 -2.342 -3.014", "run_times": ["ωB97X-D3(BJ) relaxations of a neutral species, with its vibrations, and its single points in four functionals and with spin–orbit coupling, and its ions at that structure, its Hartree–Fock orbitals and its dipole in small fields, in PySCF (6 atoms): 520 s on 4 vCPUs (AMD EPYC).", "ωB97X-D3(BJ) single points of a neutral and its cation, with the neutral's Hartree–Fock orbitals and G0W0 levels, in PySCF (6 atoms): 39 s on 4 vCPUs (Intel Xeon)."]}